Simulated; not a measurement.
{"what": "The passage of one K atom through monolayer 1T-PtSe₂ with one Se vacancy in the upper face.", "series": ["Metals through monolayer 1T-PtSe₂ with one Se vacancy in the upper face (the metal changes)", "K through openings in monolayer 1T-PtSe₂ (the opening changes)", "K through sheets with one chalcogen vacancy in the upper face (the sheet changes)"], "method": "Plane-wave PAW DFT in our DFT code, with a smooth cutoff about 570 eV, Gaussian smearing of 0.01 eV, a dipole correction and a search for lower electronic states at each minimum and top. Structures, and every value that names no other method, are from r²SCAN+rVV10 on Γ alone, at its own lattice constant. The values of HSE06+rVV10, rev-vdW-DF2, RPBE are single points at those structures, and not their own minima or saddles. HSE06's rVV10 has our DFT code's own fitted damping. RPBE has no dispersion. Each value under energies includes the change that r²SCAN+rVV10 gave on a Γ-centred 3×3 k-mesh. The periodic cell is neutral, with one guest, and the sheet free-standing, with no substrate, metal film or field. Energies are static, with no zero-point or thermal terms, and with collinear spin and no spin–orbit coupling.", "search": "The learned potential PET-MAD-S 1.6 proposed the structures: it dropped the atom on up to ten spots of each face (or of one, where they're alike) and put it at 16 random places in the sheet, all within 2.7 Å of the defect's middle, and relaxed 13 ways through, of which 1 had its minima relaxed in DFT. The minima and tops given here were then relaxed in r²SCAN+rVV10, with every atom free and the cell fixed, the tops by a climbing elastic band. The atom was also dropped into the widest channel in r²SCAN+rVV10 itself. The path is the lowest over all those hops, which may be joined through copies by symmetry. Hops that looked far lower than the highest weren't climbed. No path was tried on which the atom stays behind in place of one of the sheet's, so a lower route may exist.", "lab_check": "The barriers are unchecked, as we found no measured one for a metal's passage through a known opening. Against related measurements, mostly on supported sheets or bulk crystals, r²SCAN+rVV10 missed two of our marks. Taking a top under the free atom's energy plus 0.3 eV as passable, it gave 4 of 5 reported outcomes (3 of them inferred with DFT's help), but not the only one that was blocked, Au at bilayer silica. For K on graphene it gave a binding 46% (0.46 eV) stronger, and a height just over 7% lower, than those on graphite, against marks of 25% and 7%. It met our marks on 6 bond lengths in graphene's holes (1.2% off on average; 4 are EXAFS fits of N-doped carbon powders) and on adatoms' sites and magnetism (5 of 6 right, but not Co's site).", "known_errors": "The search can miss a lower path or minimum. A second one, with other random starts and twice the effort, moved 5 of 58 random cases' barriers by over 0.1 eV: one down by 0.4 eV (53%), and four up by 8 to 14%. Another learned potential led DFT to a barrier over 0.1 eV lower in 2 of 27 (by 4 to 5%), and to such a deeper minimum in 1 of 28 (by 7% of its binding). Cells about twice as large moved 10 barriers by 0.05 eV on average (1.5% of their mean, but 45% of the smallest), and their binding energies by up to 7%, though the cases that depend most on the k-mesh weren't among them. In 4 cases VASP, on the same structures, differed by up to 0.02 eV in the barrier (at most 8%) and up to 0.13 eV in the binding energy (29% of that one).", "definitions": "A minimum counts if the guest has pulled none of the sheet's atoms from its place and lies within 3.5 Å of the defect's axis, or else only where no other was found. A landing is the lowest such one that an atom dropped from that side relaxed into, which can lie within the sheet, or at which the proposed paths stopped at over 1.8 Å from the middle on that side, if the way from there has the same top. A barrier is the path's top over that landing, so it leaves out the energy to get away again afterwards. The binding energy is the free atom's and the empty sheet's, less that of the deepest minimum that counts, which needn't lie on the path. A height is over the sheet's middle plane, as that lies about the atom. The solid metal is bcc K.", "doubts": ["Some of these results are doubtful; see the notes after them."], "empty_sheet": {"cell": "Pt16Se31", "unstrained_lattice_constant_A": 3.684, "faces_are_alike": false, "widest_straight_channel_radius_to_the_nuclei_A": 2.09, "cell_moment_muB": {"r²SCAN+rVV10": 0.0, "HSE06+rVV10": 0.0, "rev-vdW-DF2": 0.0, "RPBE": 0.0}, "highest_filled_and_lowest_empty_level_from_the_upper_vacuum_eV": {"r²SCAN+rVV10": [-5.75, -4.65], "HSE06+rVV10": [-5.93, -4.52]}, "about": "This is the lowest form that was found from starts near the plain cut. One whose atoms have hopped to other sites could be lower.", "largest_move_as_the_opening_relaxed_A": 0.09}, "free_atom_moment_muB": {"r²SCAN+rVV10": 1.0, "HSE06+rVV10": 1.0, "rev-vdW-DF2": 1.0, "RPBE": 1.0}, "energies": {"barrier_from_above_eV": {"r²SCAN+rVV10": 4.37, "HSE06+rVV10": 4.52, "rev-vdW-DF2": 3.9, "RPBE": 4.04}, "barrier_from_below_eV": {"r²SCAN+rVV10": 4.01, "HSE06+rVV10": 4.22, "rev-vdW-DF2": 3.51, "RPBE": 3.7}, "binding_energy_eV": {"r²SCAN+rVV10": 3.0, "HSE06+rVV10": 2.99, "rev-vdW-DF2": 2.62, "RPBE": 2.23}, "top_over_the_free_atom_eV": {"r²SCAN+rVV10": 1.37, "HSE06+rVV10": 1.53, "rev-vdW-DF2": 1.27, "RPBE": 1.82}, "deepest_minimum_over_the_solid_metal_eV": {"r²SCAN+rVV10": -2.08}, "top_over_the_solid_metal_eV": {"r²SCAN+rVV10": 2.29}, "deepest_minimum_over_an_adatom_on_the_perfect_sheet_eV": {"r²SCAN+rVV10": -0.97, "HSE06+rVV10": -1.06, "rev-vdW-DF2": -0.84, "RPBE": -0.79}, "top_over_an_adatom_on_the_perfect_sheet_eV": {"r²SCAN+rVV10": 3.4, "HSE06+rVV10": 3.47, "rev-vdW-DF2": 3.06, "RPBE": 3.25}}, "agreement": {"barrier_from_above": "The 4 functionals span 0.62 eV (14% of r²SCAN+rVV10's value), and agree on the sign.", "binding_energy": "The 4 functionals span 0.77 eV (26% of r²SCAN+rVV10's value), and agree on the sign.", "top_over_the_free_atom": "The 4 functionals span 0.55 eV (40% of r²SCAN+rVV10's value), and agree on the sign."}, "rates": {"about": "log₁₀ of the passages a second of an atom at the upper landing, by Arrhenius's law with an assumed, and not calculated, attempt frequency of 10¹³ per second. It leaves out getting away on the far side, and the atom's leaving by easier ways.", "at_100_C": {"r²SCAN+rVV10": -46.0, "HSE06+rVV10": -48.0, "rev-vdW-DF2": -39.7, "RPBE": -41.6, "spread_in_decades": 8.4}, "at_400_C": {"r²SCAN+rVV10": -19.7, "HSE06+rVV10": -20.8, "rev-vdW-DF2": -16.2, "RPBE": -17.2, "spread_in_decades": 4.6}}, "landing_from_above": {"height_A": 2.7, "nearest_neighbours_A": {"Pt": [3.39, 3.39, 3.54]}, "guest_hirshfeld_moment_muB": 0.01, "guest_bader_charge_e": 0.87, "largest_move_of_a_sheet_atom_A": 0.15, "cell_moment_muB": {"r²SCAN+rVV10": 1.0, "HSE06+rVV10": 1.0, "rev-vdW-DF2": 1.0, "RPBE": 1.0}, "highest_filled_and_lowest_empty_level_from_the_upper_vacuum_eV": {"r²SCAN+rVV10": [-4.41, -4.06], "HSE06+rVV10": [-4.73, -3.93]}}, "landing_from_below": {"height_A": -3.62, "nearest_neighbours_A": {"Se": [3.19, 3.2, 3.21]}, "guest_hirshfeld_moment_muB": 0.01, "guest_bader_charge_e": 0.88, "largest_move_of_a_sheet_atom_A": 0.23, "cell_moment_muB": {"r²SCAN+rVV10": 1.0, "HSE06+rVV10": 1.0, "rev-vdW-DF2": 1.0, "RPBE": 1.0}, "highest_filled_and_lowest_empty_level_from_the_upper_vacuum_eV": {"r²SCAN+rVV10": [-5.06, -4.68], "HSE06+rVV10": [-5.39, -4.59]}}, "top_of_the_path": {"height_A": -0.92, "nearest_neighbours_A": {"Se": [2.88, 2.88, 3.24], "Pt": [2.89, 3.29, 3.29]}, "guest_hirshfeld_moment_muB": 0.01, "guest_bader_charge_e": 0.77, "sheet_bonds_opened": ["Pt–Se from 2.47 to 4.81 Å", "Pt–Se from 2.47 to 4.81 Å"], "sheet_bonds_made": ["Pt–Pt from 3.70 to 2.72 Å", "Pt–Pt from 3.70 to 2.72 Å"], "largest_move_of_a_sheet_atom_A": 1.81, "cell_moment_muB": {"r²SCAN+rVV10": 1.0, "HSE06+rVV10": 1.0, "rev-vdW-DF2": 1.0, "RPBE": 1.0}, "highest_filled_and_lowest_empty_level_from_the_upper_vacuum_eV": {"r²SCAN+rVV10": [-5.28, -5.06], "HSE06+rVV10": [-5.48, -5.01]}, "energy_of_bending_the_sheet_alone_eV": 4.48}, "path": {"about": "From above to below, in r²SCAN+rVV10, without the finer mesh. Energies count from the landing from above, and the images' include the smearing's entropy.", "steps": [{"minimum_eV": 0.0, "height_A": 2.7, "nearest_neighbours_A": {"Pt": [3.39, 3.39, 3.54]}}, {"hop": "climbed", "top_eV": 4.1, "images_height_A": [2.7, 2.28, 1.91, 1.1, -0.07, -0.92, -2.27, -3.43, -3.62], "images_eV": [0.0, 0.77, 2.86, 3.35, 3.94, 4.1, 3.74, 2.75, 0.34], "images_cell_moment_muB": [1.0, 1.0, 1.0, 1.0, 1.0, 1.0, 1.0, 1.0, 1.0]}, {"minimum_eV": 0.34, "height_A": -3.62, "nearest_neighbours_A": {"Se": [3.19, 3.2, 3.21]}}], "crosses_this_far_from_the_axis_A": 1.1}, "structures": {"about": "Cartesian positions in Å, from r²SCAN+rVV10, of the guest and of 24 of the sheet's atoms about its way.", "cell": [[14.737, 0.0, 0.0], [-7.368, 12.763, 0.0], [0.0, 0.0, 17.0]], "empty": ["Pt -1.81 1.04 -0.08", "Se -1.84 -1.06 -1.37", "Pt -3.67 4.24 0.03", "Se -1.80 3.12 1.31", "Se -3.71 2.14 -1.32", "Pt 0.00 -2.09 -0.08", "Se 1.81 -3.12 1.31", "Se 0.00 -4.29 -1.31", "Pt 1.81 1.04 -0.08", "Se 3.61 0.00 1.31", "Se 1.84 -1.06 -1.37", "Pt 0.00 4.24 -0.02", "Se 1.80 3.13 1.31", "Se 0.00 2.12 -1.37", "Se -1.85 5.31 -1.32", "Pt 3.67 -2.12 -0.02", "Se 3.71 2.14 -1.32", "Se 1.85 5.31 -1.32", "Pt -5.50 1.06 0.03", "Se -3.61 0.00 1.31", "Se -5.52 -1.05 -1.32", "Pt -3.67 -2.12 -0.02", "Se -1.81 -3.12 1.31", "Se -3.67 -4.26 -1.32"], "landing_from_above": ["K -0.15 -0.08 2.64", "Pt -1.79 1.06 -0.09", "Se -1.81 -1.05 -1.37", "Pt -3.69 4.25 0.02", "Se -1.81 3.13 1.30", "Se -3.82 2.20 -1.38", "Pt 0.02 -2.08 -0.09", "Se 1.81 -3.13 1.29", "Se 0.00 -4.42 -1.39", "Pt 1.81 1.05 -0.08", "Se 3.60 -0.02 1.32", "Se 1.84 -1.05 -1.38", "Pt 0.00 4.25 -0.02", "Se 1.78 3.13 1.32", "Se 0.01 2.13 -1.38", "Se -1.86 5.31 -1.32", "Pt 3.68 -2.13 -0.02", "Se 3.73 2.15 -1.31", "Se 1.85 5.31 -1.31", "Pt -5.51 1.07 0.04", "Se -3.59 0.01 1.29", "Se -5.52 -1.05 -1.31", "Pt -3.66 -2.11 -0.02", "Se -1.79 -3.12 1.29", "Se -3.67 -4.25 -1.31"], "landing_from_below": ["K -1.90 1.09 -3.67", "Pt -1.82 1.06 -0.07", "Se -1.80 -1.07 -1.32", "Pt -3.69 4.26 0.00", "Se -1.84 3.13 1.28", "Se -3.88 2.24 -1.43", "Pt 0.03 -2.12 -0.05", "Se 1.82 -3.15 1.32", "Se 0.00 -4.36 -1.36", "Pt 1.85 1.04 -0.05", "Se 3.63 -0.01 1.33", "Se 1.84 -1.06 -1.33", "Pt 0.00 4.25 -0.01", "Se 1.80 3.14 1.33", "Se 0.03 2.11 -1.32", "Se -1.85 5.31 -1.33", "Pt 3.69 -2.13 0.00", "Se 3.73 2.15 -1.32", "Se 1.85 5.31 -1.31", "Pt -5.53 1.07 0.00", "Se -3.62 0.03 1.28", "Se -5.52 -1.06 -1.33", "Pt -3.67 -2.12 -0.01", "Se -1.80 -3.14 1.32", "Se -3.67 -4.26 -1.31"], "top_of_the_path": ["K -1.19 0.68 -0.92", "Pt -3.09 1.78 0.96", "Se -1.91 -1.96 -1.83", "Pt -3.67 4.31 0.14", "Se -1.63 3.49 1.60", "Se -3.96 2.29 -1.38", "Pt 0.02 -2.30 -0.26", "Se 1.79 -3.10 1.25", "Se 0.03 -4.50 -1.47", "Pt 2.00 1.13 -0.26", "Se 3.59 0.00 1.25", "Se 1.85 -1.07 -1.46", "Pt 0.09 4.28 -0.05", "Se 1.91 3.14 1.23", "Se 0.74 2.63 -1.83", "Se -1.84 5.31 -1.26", "Pt 3.67 -2.12 -0.05", "Se 3.91 2.23 -1.46", "Se 1.91 5.38 -1.35", "Pt -5.57 1.02 0.14", "Se -3.83 -0.34 1.60", "Se -5.52 -1.06 -1.26", "Pt -3.66 -2.22 -0.05", "Se -1.76 -3.22 1.23", "Se -3.71 -4.34 -1.35"]}, "notes_on_the_results": {"doubts": ["The finer k-mesh moved r²SCAN+rVV10's barrier from 4.10 to 4.37 eV, so it probably depends on the cell's size too."]}, "run_times": ["relaxation with r²SCAN+rVV10 in our DFT code (3 atoms): 9 s on 8 vCPUs (AMD EPYC).", "starting structures, relaxed by the learned potential PET-MAD-S 1.6 (47 atoms): 26 s on 4 vCPUs (AMD EPYC).", "r²SCAN+rVV10 relaxations in our DFT code, with searches for lower electronic states, 20 runs (47 to 48 atoms): 102 to 783 s each on 16 vCPUs (AMD EPYC, Intel Xeon).", "a search for resting places and paths, by the learned potential PET-MAD-S 1.6 (48 atoms): 406 s on 8 vCPUs (AMD EPYC).", "r²SCAN+rVV10 climbing elastic band in our DFT code, with a search for lower electronic states at its top (48 atoms): 2,155 s on 16 vCPUs (Intel Xeon).", "single points in our DFT code, with searches for lower electronic states, by r²SCAN+rVV10, rev-vdW-DF2, RPBE, 5 runs (1 to 48 atoms): 86 to 1,129 s each on 16 vCPUs (AMD EPYC, Intel Xeon).", "HSE06+rVV10 single point in our DFT code, started from r²SCAN+rVV10's, with searches for lower electronic states, 5 runs (1 to 48 atoms): 17 to 56 s each on one H200.", "single points in our DFT code, with searches for lower electronic states, by r²SCAN+rVV10 (47 atoms): 170 s on 16 vCPUs (AMD EPYC).", "r²SCAN+rVV10 relaxation of the solid metal in our DFT code (1 atoms): 26 s on 8 vCPUs (Intel Xeon)."]}